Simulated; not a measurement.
{"formula": "LiSrAlF6", "space_group": "P-31c", "property": "the elastic constants, and the bulk, shear and Young's moduli", "method": {"name": "small strains, starting from the crystal as relaxed in PBE+D3", "program": "our DFT code", "run_in": "PBE+D3", "as_run": ["Our DFT code strained the relaxed crystal, in PBE+D3."], "in_general": "The cell is strained slightly along each independent direction, its atoms are relaxed, and the elastic constants are read from the stresses, in the ground state's own method and magnetic order. The moduli are Hill's means for a dense polycrystal at 0 K. They say how a perfect crystal gives at first, and nothing of when it yields or breaks. Our DFT code, VASP or ABINIT gives the forces and stresses, and our own scripts fit the constants to them. Outside our DFT code they also relax the atoms, and they correct VASP's stress for its cutoff."}, "notes": ["Our DFT code strained the relaxed crystal, in PBE+D3."], "structure": {"cell": {"a": 5.111, "c": 10.283}, "sites": [["Li", "2c", "1/3", "2/3", 0.25], ["Sr", "2b", 0, 0, 0], ["Al", "2d", "2/3", "1/3", 0.25], ["F", "12i", 0.0292, 0.3859, 0.6481]], "relaxed_in": "PBE+D3", "starting_structure": "a calculated one from the Materials Project"}, "values": {"bulk_modulus_in_GPa": 62, "shear_modulus_in_GPa": 31, "Young's_modulus_in_GPa": 79}, "notes_on_the_results": {"notes": ["Elastic constants in GPa (atoms relaxed under strains of about 1%, x along a and y in the plane of a and b): C₁₁ = 101, C₁₂ = 38.1, C₁₃ = 45.3, C₃₃ = 98.2, C₄₄ = 43.0, C₁₅ = 18.7.", "A polycrystal, by Hill's mean: bulk modulus 61.9 GPa, shear modulus 30.8 GPa, Young's modulus 79.2 GPa, Poisson's ratio 0.29."]}, "run_times": {"this_calculation": ["Our DFT code, PBE+D3 relaxation in a fixed cell for the elastic constants, 4 runs (18 atoms, 108 k-points): from 6 s to 12 s (both of those: 4 steps) on 16 vCPUs, summing to 33 s.", "Our DFT code, PBE+D3 relaxation in a fixed cell for the elastic constants (18 atoms, 108 k-points, 1 step): 12 s on 4 vCPUs (Intel Xeon).", "Together these used 9.6 vCPU-minutes."]}}